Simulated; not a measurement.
{"formula": "HS2IO8", "space_group": "P2_1/c", "property": "orbital make-up of the electronic states", "method": {"name": "r²SCAN+rVV10, with Löwdin's projections of the states", "program": "our DFT code", "known_error": "In our tests on 61 crystals, our DFT code and VASP agreed within 0.05 eV on a centre and 1 point on a share nine times in ten, but another choice of orbitals often changes a share by 10 to 60% of itself, and typically moves a centre by 0.1 eV, or by 0.3 for an early metal's d and 0.7 for a metal's p."}, "notes": ["Our DFT code projects the states on free atoms' orbitals, made orthogonal by Löwdin's method, and our own script averages over energy, so counts and shares are approximate.", "A shell's centre is the mean energy of the middle 80% of its filled states, over all its element's atoms, and its marks are the means around their 10% and 90% points. Its count includes its share of the bonds, so a formally empty shell has one too.", "Energies are from the valence-band top, and states are counted down to −12 eV. A shell may have gaps between its marks, so its centre is a mean and needn't be a level. Weight in a distant band can pull a mark far out, and the centre too.", "The shares of the highest filled and the lowest empty state are means over any states that are degenerate with them. Those within 0.3 eV can differ, since a flatter band nearby can outweigh that state.", "The rest of the states lies in shells that aren't named, such as most elements' outer s, or in no orbital, as between the atoms.", "These states are calculated without spin–orbit coupling, which would split I 5p.", "The remaining notes are on the crystal's structure and ground state.", "The gap in r²SCAN+rVV10 is typically 20 to 30% too narrow, by our tests."], "caution": "Some of these results are doubtful; see the notes after them.", "structure": {"cell": {"a": 11.645, "b": 6.234, "c": 9.347, "beta": 106.28}, "sites": [["H", "4e", 0.0908, 0.1802, 0.3169], ["S", "4e", 0.1124, 0.5114, 0.3731], ["S", "4e", 0.3888, 0.0993, 0.3186], ["I", "4e", 0.3344, 0.5848, 0.2559], ["O", "4e", 0.0152, 0.0428, 0.1805], ["O", "4e", 0.1404, 0.229, 0.9007], ["O", "4e", 0.1572, 0.5682, 0.2324], ["O", "4e", 0.1804, 0.6244, 0.5003], ["O", "4e", 0.2982, 0.5624, 0.8266], ["O", "4e", 0.3164, 0.229, 0.703], ["O", "4e", 0.4465, 0.2057, 0.4552], ["O", "4e", 0.469, -0.0044, 0.2398]], "relaxed_in": "r²SCAN+rVV10", "starting_structure": "a calculated one from the Materials Project"}, "values": {"filled_shells": {"H 1s": {"electrons_per_atom": 0.4, "centre_eV": -8.99, "lower_mark_eV": -10.7, "upper_mark_eV": -4.3}, "S 3p": {"electrons_per_atom": 1.3, "centre_eV": -6.46, "lower_mark_eV": -8.9, "upper_mark_eV": -3.3}, "I 5p": {"electrons_per_atom": 3.3, "centre_eV": -3.02, "lower_mark_eV": -8.5, "upper_mark_eV": -0.2}, "O 2p": {"electrons_per_atom": 4.7, "centre_eV": -3.3, "lower_mark_eV": -7.5, "upper_mark_eV": -0.9}}, "shares_within_0.3_eV_of_the_valence_band_top_percent": {"I 5p": 57, "O 2p": 39, "S 3p": 1, "the rest": 3}, "shares_within_0.3_eV_of_the_conduction_band_bottom_percent": {"I 5p": 56, "O 2p": 28, "S 3p": 2, "the rest": 14}, "shares_of_the_highest_filled_state_percent": {"I 5p": 59, "O 2p": 38, "S 3p": 1, "the rest": 3}, "shares_of_the_lowest_empty_state_percent": {"I 5p": 57, "O 2p": 26, "S 3p": 1, "the rest": 15}}, "ground_state": {"method": "r²SCAN+rVV10", "program": "our DFT code", "energy_above_hull_meV_per_atom": 0, "magnetic_order": "none"}, "notes_on_the_results": {"notes": ["What a shell has below the lowest energy that is counted, as in the 2s bands of N, O and F, is left out, so its count can be short. That limit may run through a band here, so the marks and centres of H 1s may depend on it."]}, "run_times": {"this_property": ["Our DFT code, r²SCAN+rVV10 single point with density of states (48 atoms, 36 k-points, 315-point k-mesh for the density of states): 2.0 min on 16 vCPUs (AMD EPYC)."]}}